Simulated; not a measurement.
{"material": "amorphous SiO₂/largely crystalline HfO₂ with an oxide layer of Mo, at 10.9×10¹⁴ cations/cm²", "family": "thinner and thicker dipole layers between amorphous silica and largely crystalline hafnia", "design": {"dopant": "Mo", "codopant": null, "share": 50, "cations": 12}, "added_cations_1e14_per_cm2": {"Mo": 10.88}, "method": "Learned potentials made this structure. NEP89 quenched the two films, and PET-MAD relaxed them, and then, with every mass set to 25 u, melted the middle of the stack at 5000 K, held it at 3200 K for 4.5 ps, cooled it to 1400 K in 9 ps and then to 100 K, and relaxed it. r²SCAN at 500 eV (PAW, Γ point, dipole correction) then relaxed it for up to 12 steps, towards 0.12 eV/Å. Atoms tagged 0 stayed where the potentials put them, and those tagged 2 moved as one body. The undoped stacks' and crystalline oxides' values were calculated beforehand in the DFT code, with the same PAW files. A threshold shift is the vacuum step of a blank, which is the same stack with a layer of HfO₂, less this stack's. The blank's layer has as many cations as this one. What HSE06 adds to the blank is taken from a blank with eight. No cell was tested for whether bonds still join the silica to the hafnia.", "check_against_measurements": "At this dose the method failed its check. With La, Al and Y, mean shifts from the blank were 0.37 V off, where predicting no shift gives 0.29, though the three came out in the measured order. From the stack with no layer, which wasn't the check's zero, they were 0.20 V off. The measured values were interpolated or scaled from other doses, and the other elements and quantities are unchecked at this one. No measured shift was compared for Mo.", "limits": "There is no silicon channel, gate metal or fixed charge, and the layer was put at the interface by hand. The potentials have no explicit long-range electrostatics. PET-MAD's energies favour large dipoles more than r²SCAN's do, so it probably exaggerates differences between layers. The slab's free faces can set its gap. The melt's height is fixed by an assumed volume for each oxide, which the added thickness mostly repeats.", "note": "This is one small glass. Its step scatters from glass to glass by 0.6 to 1.2 V, depending on the layer, so only the mean of many is a prediction. A state's shares are as the DFT code divides it among the atoms, and another division would give other shares.", "zero_of_the_shifts": "The blank only adds HfO₂ to HfO₂, which should shift nothing, yet its vacuum step lies 0.41 ± 0.05 V from that of the stack with no layer, for an unknown cause. So the zero of these shifts is unsure by about that much, and those from the blank were mostly more negative than the measured ones.", "threshold_shift_of_all_cells_V": {"mean": -0.455, "standard_error": 0.092, "cells": 126, "mean_from_the_stack_with_no_layer": -0.041}, "r2SCAN": {"vacuum_step_hafnia_less_silica_eV": -0.776, "slab_gap_eV": 1.809, "highest_filled_state_shares": {"Si": 0.0, "O": 0.94, "Hf": 0.06, "Mo": 0.0}, "lowest_empty_state_shares": {"Si": 0.0, "O": 0.37, "Hf": 0.02, "Mo": 0.61}, "threshold_shift_V": 0.134, "largest_force_left_eV_per_angstrom": 0.309, "dopants": {"Mo": {"effective_coordination_number": 3.98, "oxygen_bond_angstrom": 1.787, "share_of_its_oxygens_on_Si": 0.05, "share_of_its_oxygens_on_Hf": 0.45}}, "Si_O_Si_bridges": 47, "oxygens_on_one_Si": 2, "O_O_bonds": 0}, "structure_from_the_learned_potentials": {"cell_angstrom": [10.5, 10.5, 33.0], "elements": "Si Si O O Si O Si O Si Si O O O O O O Si O O Si O O Si O O O O O Si O O O O Si O O Si Si O O Si O Si Si O O Si Si O O O O O O Si O O O O O O O Si O O Si O Si Si O O Si O O O O O O Hf O Hf O O O Hf O O O O O O O Hf O O Hf O O O Hf O Hf Hf Hf Hf O Hf O Hf Hf O Hf O O O O O Hf O O Hf Hf O O Hf Hf O O O O O O O O O Hf Hf O O O Hf O Hf Hf O Mo O O Mo O O O O Mo O O O Mo O O Mo O Mo O O O Mo Mo O O O Mo O O O O Mo O O O O Mo O Mo O O O O O O O O", "tags": "010100001110000111011110010011111110011000011100010101100011100111101110222111122111211111221222111121221221211221212112212121111211122211211112111111111111111111111111111111111111111111111111", "positions_angstrom": [[4.026, 0.804, 5.987], [8.073, 3.726, 11.733], [7.85, 9.579, 5.141], [7.707, 6.669, 9.768], [6.425, 9.243, 5.898], [7.815, 1.216, 8.354], [9.622, 6.257, 5.816], [5.628, 2.714, 8.634], [4.797, 7.875, 10.708], [2.774, 2.504, 10.465], [1.327, 5.435, 11.486], [0.784, 2.546, 5.296], [5.471, 4.987, 5.347], [0.204, 5.222, 5.116], [9.85, 6.064, 7.435], [5.331, 7.688, 9.174], [6.857, 2.013, 9.41], [1.893, 9.963, 9.436], [6.724, 6.075, 7.408], [6.362, 6.453, 8.905], [10.391, 4.398, 9.571], [3.637, 3.812, 10.098], [0.452, 4.126, 11.088], [9.876, 7.841, 5.469], [8.093, 5.905, 5.306], [4.568, 9.431, 11.069], [2.8, 4.302, 5.235], [1.184, 4.244, 7.308], [7.485, 6.784, 11.381], [6.109, 0.92, 10.33], [1.637, 6.215, 8.963], [2.245, 2.008, 9.03], [7.417, 2.683, 12.782], [4.726, 4.026, 8.92], [5.64, 5.168, 9.554], [3.598, 0.368, 7.52], [8.024, 10.09, 8.264], [1.902, 6.609, 10.525], [5.962, 7.292, 11.687], [4.524, 2.376, 5.831], [1.084, 0.961, 5.599], [5.212, 10.276, 5.514], [9.383, 9.387, 5.71], [8.693, 9.486, 11.215], [9.675, 3.753, 11.978], [3.65, 1.394, 11.22], [1.238, 4.073, 5.697], [2.177, 0.593, 8.309], [4.113, 4.438, 7.488], [8.479, 8.656, 14.733], [6.049, 7.687, 5.5], [3.422, 7.03, 10.862], [2.629, 0.649, 5.118], [8.063, 9.445, 9.726], [7.169, 1.106, 13.074], [6.734, 9.429, 7.501], [9.28, 9.691, 7.316], [1.032, 0.646, 7.187], [7.692, 3.116, 10.261], [1.453, 2.866, 11.303], [0.962, 7.883, 10.784], [10.432, 10.447, 5.017], [4.257, 4.004, 5.93], [8.513, 7.977, 11.843], [1.465, 8.729, 14.824], [1.161, 9.465, 10.789], [10.186, 10.056, 10.978], [0.467, 5.274, 8.328], [4.964, 0.466, 11.373], [4.047, 0.796, 17.831], [1.988, 9.846, 12.143], [6.55, 6.152, 5.814], [5.451, 9.818, 27.171], [7.917, 8.399, 25.828], [2.901, 9.941, 27.284], [2.098, 7.882, 18.795], [4.535, 2.911, 23.501], [7.227, 2.463, 24.033], [0.012, 1.155, 23.052], [10.424, 9.969, 27.327], [9.753, 1.395, 26.974], [2.581, 0.994, 14.581], [0.188, 8.274, 25.244], [2.474, 6.756, 21.27], [9.52, 4.732, 26.841], [10.112, 8.532, 17.583], [7.866, 0.02, 17.277], [4.765, 6.556, 19.533], [6.761, 10.229, 23.437], [0.191, 4.928, 25.189], [3.012, 6.599, 27.212], [7.941, 4.547, 25.657], [8.166, 9.564, 21.822], [0.516, 3.058, 27.12], [8.386, 6.424, 27.302], [6.672, 10.003, 25.601], [4.899, 3.792, 18.552], [4.482, 6.836, 16.617], [5.271, 5.154, 25.076], [6.036, 4.858, 19.943], [5.48, 1.342, 25.365], [2.61, 3.224, 20.732], [4.156, 8.281, 26.722], [1.846, 3.054, 25.595], [5.137, 8.715, 22.879], [2.669, 8.308, 25.308], [1.557, 10.004, 25.678], [9.238, 7.677, 22.137], [4.208, 1.095, 26.975], [0.47, 8.398, 22.966], [6.741, 8.089, 21.792], [9.578, 8.074, 26.879], [0.326, 6.484, 27.183], [7.252, 6.805, 23.875], [2.746, 4.846, 25.367], [2.472, 4.311, 22.537], [5.733, 1.785, 27.983], [4.379, 5.004, 23.055], [0.088, 1.039, 25.247], [8.603, 3.004, 27.683], [6.882, 6.373, 25.784], [7.838, 1.68, 20.066], [7.992, 0.914, 26.253], [9.54, 9.843, 23.303], [4.275, 4.982, 26.876], [5.033, 10.478, 19.534], [2.363, 4.897, 19.352], [6.894, 10.374, 20.415], [0.634, 2.922, 23.833], [3.432, 3.059, 27.045], [1.534, 10.152, 23.556], [1.262, 9.092, 21.284], [6.308, 2.028, 21.597], [5.504, 6.811, 27.158], [2.686, 1.19, 25.453], [1.639, 6.508, 25.613], [0.545, 4.729, 22.993], [5.317, 8.504, 24.986], [5.964, 4.337, 27.662], [1.449, 1.618, 21.694], [2.745, 0.006, 21.759], [9.018, 5.103, 22.649], [9.538, 4.904, 19.687], [6.793, 2.852, 26.743], [10.034, 6.152, 14.77], [5.75, 7.25, 17.64], [9.348, 9.306, 20.074], [3.274, 3.063, 16.491], [8.458, 6.932, 15.329], [0.304, 4.145, 20.994], [7.808, 3.694, 19.842], [1.794, 2.51, 18.937], [7.645, 5.279, 11.961], [2.254, 2.747, 15.121], [7.877, 6.102, 20.353], [4.264, 0.112, 23.112], [8.962, 1.18, 21.694], [4.979, 2.321, 17.514], [1.516, 6.069, 16.768], [7.243, 6.07, 14.567], [7.317, 9.913, 15.791], [1.175, 6.582, 23.518], [0.661, 1.379, 18.25], [10.379, 0.248, 13.888], [2.95, 3.577, 13.845], [6.224, 1.598, 18.759], [2.916, 6.549, 19.667], [5.854, 1.734, 23.293], [7.645, 0.79, 14.58], [6.586, 5.737, 18.123], [1.172, 10.302, 18.866], [1.452, 10.148, 13.912], [7.205, 7.904, 16.649], [0.659, 3.753, 15.311], [0.825, 1.465, 16.519], [8.001, 0.107, 12.116], [7.817, 6.35, 22.241], [3.688, 1.366, 20.521], [4.386, 4.207, 21.038], [5.905, 2.421, 16.104], [9.499, 1.679, 18.868], [0.17, 8.499, 19.17], [5.596, 0.715, 12.846], [0.153, 5.189, 16.392], [4.195, 9.251, 20.971], [10.308, 4.236, 17.947], [10.394, 6.754, 19.657], [5.378, 8.834, 18.45], [6.272, 5.252, 22.068], [9.001, 6.047, 16.95], [4.258, 6.955, 23.041], [5.628, 9.849, 15.769]]}, "structure_after_r2SCAN": {"cell_angstrom": [10.5, 10.5, 33.0], "elements": "Si Si O O Si O Si O Si Si O O O O O O Si O O Si O O Si O O O O O Si O O O O Si O O Si Si O O Si O Si Si O O Si Si O O O O O O Si O O O O O O O Si O O Si O Si Si O O Si O O O O O O Hf O Hf O O O Hf O O O O O O O Hf O O Hf O O O Hf O Hf Hf Hf Hf O Hf O Hf Hf O Hf O O O O O Hf O O Hf Hf O O Hf Hf O O O O O O O O O Hf Hf O O O Hf O Hf Hf O Mo O O Mo O O O O Mo O O O Mo O O Mo O Mo O O O Mo Mo O O O Mo O O O O Mo O O O O Mo O Mo O O O O O O O O", "tags": "010100001110000111011110010011111110011000011100010101100011100111101110222111122111211111221222111121221221211221212112212121111211122211211112111111111111111111111111111111111111111111111111", "positions_angstrom": [[4.026, 0.804, 5.987], [8.063, 3.698, 11.764], [7.85, 9.579, 5.141], [7.722, 6.64, 9.782], [6.425, 9.243, 5.898], [7.815, 1.216, 8.354], [9.622, 6.257, 5.816], [5.628, 2.714, 8.634], [4.802, 7.858, 10.704], [2.77, 2.525, 10.432], [1.279, 5.473, 11.496], [0.784, 2.546, 5.296], [5.471, 4.987, 5.347], [0.204, 5.222, 5.116], [9.85, 6.064, 7.435], [5.359, 7.69, 9.176], [6.85, 2.0, 9.412], [1.877, 10.017, 9.49], [6.724, 6.075, 7.408], [6.379, 6.447, 8.91], [10.401, 4.381, 9.564], [3.627, 3.838, 10.077], [0.446, 4.138, 11.088], [9.876, 7.841, 5.469], [8.093, 5.905, 5.306], [4.526, 9.414, 11.063], [2.8, 4.302, 5.235], [1.184, 4.244, 7.308], [7.492, 6.762, 11.394], [6.113, 0.88, 10.31], [1.563, 6.283, 9.003], [2.233, 2.029, 9.002], [7.428, 2.637, 12.814], [4.733, 4.031, 8.915], [5.652, 5.164, 9.553], [3.598, 0.368, 7.52], [8.024, 10.09, 8.264], [1.899, 6.648, 10.563], [5.976, 7.296, 11.684], [4.524, 2.376, 5.831], [1.084, 0.961, 5.599], [5.212, 10.276, 5.514], [9.383, 9.387, 5.71], [8.673, 9.472, 11.238], [9.67, 3.74, 11.973], [3.668, 1.416, 11.158], [1.238, 4.073, 5.697], [2.177, 0.593, 8.309], [4.113, 4.438, 7.488], [8.247, 8.674, 14.985], [6.049, 7.687, 5.5], [3.459, 6.964, 10.834], [2.629, 0.649, 5.118], [8.069, 9.451, 9.734], [7.119, 1.066, 13.118], [6.734, 9.429, 7.501], [9.28, 9.691, 7.316], [1.032, 0.646, 7.187], [7.67, 3.091, 10.293], [1.478, 2.9, 11.309], [1.106, 7.982, 10.957], [10.432, 10.447, 5.017], [4.257, 4.004, 5.93], [8.523, 7.953, 11.854], [1.572, 9.126, 14.937], [1.182, 9.574, 10.893], [10.161, 10.058, 11.025], [0.467, 5.274, 8.328], [4.947, 0.453, 11.34], [4.216, 0.955, 18.586], [1.924, 10.144, 12.236], [6.55, 6.152, 5.814], [5.507, 10.1, 28.0], [7.973, 8.681, 26.657], [2.957, 10.224, 28.113], [2.168, 8.172, 19.629], [4.616, 3.215, 24.338], [7.309, 2.733, 24.822], [0.106, 1.471, 23.878], [10.48, 10.252, 28.156], [9.809, 1.678, 27.803], [2.205, 1.522, 14.832], [0.245, 8.56, 26.076], [2.515, 6.923, 22.036], [9.576, 5.015, 27.67], [10.156, 8.837, 18.505], [7.661, 0.148, 17.42], [4.863, 6.855, 20.398], [6.8, 10.523, 24.275], [0.243, 5.226, 26.001], [3.068, 6.882, 28.041], [7.997, 4.829, 26.486], [8.253, 9.898, 22.692], [0.572, 3.34, 27.95], [8.442, 6.707, 28.131], [6.728, 10.286, 26.43], [5.044, 4.022, 19.238], [4.253, 7.094, 17.686], [5.33, 5.441, 25.893], [6.073, 5.147, 20.687], [5.536, 1.625, 26.194], [2.639, 3.504, 21.488], [4.212, 8.564, 27.551], [1.902, 3.336, 26.424], [5.17, 9.006, 23.703], [2.725, 8.591, 26.137], [1.613, 10.287, 26.507], [9.286, 8.037, 22.977], [4.264, 1.378, 27.804], [0.526, 8.697, 23.814], [6.823, 8.371, 22.699], [9.634, 8.356, 27.708], [0.382, 6.767, 28.012], [7.528, 6.868, 24.699], [2.802, 5.129, 26.196], [2.581, 4.59, 23.352], [5.789, 2.068, 28.812], [4.476, 5.276, 23.832], [0.158, 1.357, 26.082], [8.659, 3.287, 28.512], [6.938, 6.656, 26.613], [7.92, 1.964, 20.866], [8.047, 1.197, 27.082], [9.611, 10.182, 24.162], [4.331, 5.265, 27.705], [5.15, 10.724, 20.32], [2.502, 5.164, 20.027], [6.987, 10.658, 21.26], [0.72, 3.234, 24.639], [3.488, 3.342, 27.874], [1.596, 10.449, 24.377], [1.363, 9.328, 22.13], [6.336, 2.269, 22.413], [5.56, 7.094, 27.988], [2.742, 1.473, 26.282], [1.695, 6.791, 26.443], [0.67, 5.033, 23.776], [5.415, 8.737, 25.803], [6.02, 4.62, 28.492], [1.545, 1.896, 22.517], [2.817, 0.288, 22.533], [9.256, 5.47, 23.01], [9.584, 5.212, 20.735], [6.849, 3.134, 27.572], [9.88, 6.16, 15.311], [5.759, 7.53, 18.306], [9.45, 9.638, 20.962], [3.367, 3.077, 17.167], [8.294, 6.996, 15.666], [0.572, 4.34, 21.762], [7.86, 3.976, 20.722], [1.758, 2.792, 19.69], [7.63, 5.258, 11.998], [2.184, 3.083, 15.863], [7.854, 6.46, 21.075], [4.296, 0.389, 23.929], [9.062, 1.5, 22.499], [5.08, 2.518, 18.24], [1.203, 6.58, 17.461], [7.125, 6.042, 14.935], [7.046, 9.998, 15.988], [1.241, 6.885, 24.34], [0.701, 1.583, 19.014], [10.241, 0.35, 13.986], [2.812, 4.16, 14.744], [6.347, 1.831, 19.532], [3.015, 6.806, 20.438], [5.915, 2.017, 24.115], [7.442, 0.773, 14.665], [6.621, 6.073, 18.834], [1.268, 10.582, 19.768], [1.388, 10.515, 14.009], [6.852, 8.033, 16.874], [0.625, 4.003, 16.327], [0.925, 1.589, 17.294], [7.958, 0.046, 12.187], [7.863, 6.694, 22.961], [3.74, 1.618, 21.254], [4.458, 4.468, 21.794], [6.05, 2.581, 16.863], [9.496, 1.867, 19.549], [0.259, 8.79, 20.07], [5.548, 0.711, 12.822], [-0.069, 5.546, 17.195], [4.295, 9.526, 21.769], [10.116, 4.765, 18.832], [10.45, 7.053, 20.572], [5.647, 9.094, 19.217], [6.355, 5.548, 22.842], [8.782, 6.456, 17.435], [4.329, 7.236, 23.84], [5.358, 10.053, 16.032]]}, "run_times": ["melt and quench of 2 cells with the learned potential PET-MAD, 64 runs (192 atoms): 2,609 to 7,186 s each on 4 vCPUs (AMD EPYC, Intel Xeon).", "r²SCAN relaxation, 127 runs (192 atoms): 134 to 1,825 s each on 16 vCPUs (AMD EPYC, Intel Xeon).", "HSE06 single point, 4 runs (192 atoms): 673 to 874 s each on 16 vCPUs (AMD EPYC)."]}